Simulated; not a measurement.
{"formula": "Co3Al2Si3", "space_group": "P-1", "property": "surface energy and work function", "of": {"face": "(0 1 0)", "termination": "Si, with Al at 0.35 Å beneath it as cut"}, "method": {"name": "r²SCAN on a slab", "program": "dft", "known_error": "In our r²SCAN tests on four faces of Fe and Ni, work functions were 0.25 to 1.0 eV too low, and Fe's mean surface energy matched measurement; other magnets' are untested."}, "notes": ["The slab was started in the crystal's magnetic order, and no other was tried at the face.", "The surface stress is rough: in our test on one face of a metal, it went from 0.8 to 1.9 N/m with the mesh and the thickness.", "The moments are sizes, for each element's outermost atoms, however deep those lie. Each is within a sphere whose radius is about 0.4 of its atom's shortest bond, so a change in that bond at the face changes the value by that alone.", "The slab is bare and stoichiometric. A learned potential (PET-OMat) chose its cut and starting positions, from which r²SCAN relaxed it, with its middle held. A reconstruction may have been missed, and no other thickness was tried.", "The remaining notes are on the crystal's structure and ground state.", "r²SCAN puts the magnetic metals Cr, Fe and Co too low in energy beside many of their compounds, so one that has been made can seem unstable, most of all where that element is among its competing phases."], "caution": "The crystal's structure or ground state is in some doubt; see the notes after the results.", "structure": {"cell": {"a": 4.662, "b": 6.259, "c": 7.346, "alpha": 97.48, "beta": 108.44, "gamma": 103.81}, "sites": [["Co", "2i", 0.0152, 0.2998, 0.4148], ["Co", "2i", 0.1374, 0.3191, 0.0622], ["Co", "2i", 0.3838, 0.0071, 0.2219], ["Al", "2i", 0.0904, 0.65, 0.2767], ["Al", "2i", 0.3956, 0.675, 0.0083], ["Si", "2i", 0.1497, 0.9884, 0.8709], ["Si", "2i", 0.2701, 0.0468, 0.5127], ["Si", "2i", 0.4569, 0.5903, 0.6474]], "relaxed_in": "r²SCAN", "starting_structure": "a guess, made by putting other elements into another crystal's structure, and relaxing or resizing it with learned potentials", "slab": {"atoms": 32, "thickness_A": 11.8, "surface_cell": {"a": 4.66, "b": 7.35, "gamma": 71.6}}}, "values": {"surface_energy_J_per_m2": 1.31, "work_function_eV": 4.52, "tensile_surface_stress_averaged_over_directions_N_per_m": 3.6, "outer_atoms_move_out_from_slab_middle_A": {"Si": -0.13}, "moment_within_spheres_of_topmost_atoms_μB": {"Co": 0.02}, "their_moment_within_spheres_in_the_crystal_μB": {"Co": 0.37}}, "ground_state": {"method": "r²SCAN", "program": "dft", "energy_above_hull_meV_per_atom": 113, "magnetic_order": "ferromagnetic", "kind_of_order_is_decided_in_this_method": false}, "notes_on_the_results": {"notes": ["The cut breaks 18.5 Co–Al (2.41 to 2.53 Å), 9.2 Al–Al (2.61 to 2.71 Å), 6.2 Al–Si (2.83 Å), 6.2 Co–Si (2.38 Å), 3.1 Co–Co (2.71 Å) and 3.1 Si–Si (2.50 Å) bonds per nm², besides 6.2 Al–Si (2.89 Å) contacts, for the two new faces together.", "The remaining notes are on the crystal's structure and ground state.", "The magnetic order is undecided, since the lowest states are too close to rank with confidence. DFT often gives a metal weak moments that the real one lacks, so this one's may not be real."]}, "run_times": {"this_property": ["The learned potential PET-OMat, first guess at the structure, which DFT may not use (16 atoms): 9 s on 4 vCPUs (AMD EPYC).", "The learned potential PET-OMat, screening and relaxations of candidate slabs, 3 runs (at most 96 atoms): from 63 s (1 face) to 6.0 min (15 faces) on 16 vCPUs (AMD EPYC), summing to 8.4 min.", "r²SCAN relaxation in a fixed cell, 5 runs (spin-polarised, cell with vacuum): from 72 s (32 atoms, 40 k-points, 7 steps) to 8.1 min (64 atoms, 30 k-points, 8 steps) on 16 vCPUs (AMD EPYC), summing to 18 min.", "r²SCAN single point, 8 runs (spin-polarised): from 64 s (16 atoms, 1,080 k-points) to 8.2 min (64 atoms, 56 k-points, cell with vacuum) on 16 vCPUs (AMD EPYC), summing to 24 min.", "Together these used 13 vCPU-hours.", "These runs were for 4 cuts of its faces together."]}}